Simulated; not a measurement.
{"formula": "FeRhAl2", "space_group": "P4/mmm", "property": "magnetic ground state among collinear orders", "method": {"name": "r²SCAN", "program": "dft", "known_error": "On metals of V to Ni other than oxides and halides in our tests, it told rightly whether a magnet has a net moment or is an antiferromagnet in 82 of 96, made strong magnets' net moments 14% too large on average, and gave moments to 13 of 22 that have no magnetic order. Its competing phases and elements may have used any of our builds. Put on one zero, their energies agreed within 0.13 meV per atom in nine of ten, but about one magnetic run in fifty ended in another state."}, "notes": ["The moments are spins alone, and a site's is that within a sphere whose radius is about 0.4 of its atom's shortest bond.", "r²SCAN puts the magnetic metals Cr, Fe and Co too low in energy beside many of their compounds, so one that has been made can seem unstable, most of all where that element is among its competing phases.", "Plain r²SCAN's moments in the antiferromagnetic metals that we tested were about right where the measured ones are large, but 1 to 2 μB too high where those are about 2 μB or less. Plain r²SCAN also gives moments, small or large, to many metals that have no magnetic order."], "caution": "Some of these results are doubtful; see the notes after them.", "structure": {"cell": {"a": 4.255, "c": 2.85}, "sites": [["Fe", "1a", 0, 0, 0], ["Rh", "1c", 0.5, 0.5, 0], ["Al", "2e", 0, 0.5, 0.5]], "relaxed_in": "r²SCAN", "starting_structure": "a calculated one from the Open Quantum Materials Database"}, "values": {"magnetic_order": "antiferromagnetic", "kind_of_order_is_decided_in_this_method": true, "net_moment_μB_per_formula_unit": 0.0, "site_moments_μB": {"Fe": [2.2, -2.2]}, "list_of_orders": [{"order": "the ground state's order (spins opposed in none of the Fe–Fe pairs at 2.85 Å and all at 4.27 Å)", "energy_meV_per_magnetic_atom": -50}, {"order": "parallel spins", "energy_meV_per_magnetic_atom": 0}, {"order": "spins opposed in none of the Fe–Fe pairs at 2.85 Å and half at 4.27 Å", "energy_meV_per_magnetic_atom": 6.6}, {"order": "spins opposed in half of the Fe–Fe pairs at 2.85 Å and all at 4.27 Å", "energy_meV_per_magnetic_atom": 19.3}, {"order": "spins opposed in all of the Fe–Fe pairs at 2.85 Å and half at 4.27 Å (1.7 μB on Fe)", "energy_meV_per_magnetic_atom": 95}]}, "ground_state": {"method": "r²SCAN", "program": "dft", "energy_above_hull_meV_per_atom": 45}, "notes_on_the_results": {"notes": ["By their coarse meshes of k-points, the list's energies can be several meV off.", "Another structure of this formula, one from the Materials Project in space group I4/mmm, lies 14 meV per atom below the crystal.", "Spins are parallel out to 2.85 Å, and opposed in all of the Fe–Fe pairs at 4.25 Å and in all at 5.12 Å. The spins form alternating (110) layers, 3.0 Å apart.", "This is the lowest state found from 14 collinear starts. The list's distances and energies, per Fe, are from rougher runs with fewer k-points, on the structure relaxed from parallel spins. With the two compared states relaxed and with the full k-points, this state lies 46 meV per Fe below parallel spins. The list leaves out further states, from +53 up."]}}